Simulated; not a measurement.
{"material": "amorphous Hf₆₁Si₂₃Al₁₆ oxide", "family": "amorphous high-κ oxides", "design": {"base": "Hf", "second": "Al", "second_percent": 16, "third": "Si", "third_percent": 23, "fourth": null, "fourth_percent": 0, "nitrogen": 0}, "nominal_atomic_percent": {"Al": 5.48, "Hf": 20.89, "O": 65.75, "Si": 7.88}, "method": "One cell of this glass, which learned potentials quenched from the melt and DFT then relaxed. One cell's values scatter about the glass's. Springs kept the hot anions from pairing. So fast a quench leaves more disorder than a real glass has, and the composition may really crystallise or unmix. VASP then calculated the cells in r²SCAN+rVV10 at one k-point, without spin. A cell counts as relaxed if no force is over 0.15 eV/Å. A learned potential proposes how the ions follow a strain or a field, and directions in which it slides are pinned. That can leave one cell's modulus a fifth too high. The moduli are Voigt's averages, an upper bound. Neighbours are counted within 1.32 times the cation's usual distance to its three nearest anions, and their means are over the cations. The mean bond length averages each kind of bond's median. The formation energy is from the elements' crystals and molecules, whose runs had their own cutoff and k-meshes, with no correction. The electrons' responses are plain r²SCAN's. The spectrum is of independent electrons on a finer mesh, with the empty bands raised by HSE06's shift. Tauc's line is fitted where α is 30,000 to 200,000 per cm, and no gap is given where it ends well below the cells' lowest transitions. The index is at 633 nm, from ε∞ in a finite field, with that spectrum's dispersion.", "check_against_measurements": {"summary": "Against measurements on dense films and bulk glasses of oxides and oxynitrides, this method's mean error, and its root-mean-square error in a change, were: density 1% low and 5% (45 cases); Young's modulus 18% low and 21% (29 cases); index 1% high and 3% (34 cases); dielectric constant κ 3% low and 37% (76 cases); Tauc gap 13% low and 23% (31 cases, and 1 with no value). Over amorphous materials of all sorts, they were 1% high and 2% for 50 bond lengths, and 1% high and 13% for 53 coordination numbers. No formation energy or thermal conductivity was compared.", "properties": {"density": {"bar": "met", "least_change_taken_as_resolved": "12%"}, "Young's modulus": {"bar": "missed, with an error in a change of 21% (23% among films), against a bar of 11% and 64% for predicting no change", "least_change_taken_as_resolved": "26%"}, "refractive index": {"bar": "missed, with an error in a change of 4.1% among films, against a bar of 3.5% and 19% for predicting no change", "least_change_taken_as_resolved": "7%"}, "dielectric constant κ": {"bar": "missed, with an error in a change of 37% (45% among films), against a bar of 15% and 90% for predicting no change", "least_change_taken_as_resolved": "57%"}, "Tauc gap": {"bar": "missed, with an error in a change of 23%, against a bar of 9% and 39% for predicting no change", "least_change_taken_as_resolved": "26%"}, "mean bond length": {"bar": "missed, with an error in a change of 2.7% among films, against a bar of 2% and 22% for predicting no change", "least_change_taken_as_resolved": "4%"}, "mean coordination number": {"bar": "missed, with an error in a change of 13% (15% among films), against a bar of 10% and 69% for predicting no change", "least_change_taken_as_resolved": "17%"}}}, "atoms_in_the_cell": {"Al": 6, "Hf": 21, "O": 67, "Si": 8}, "density_g_per_cm3": 7.053, "youngs_modulus_gpa": 127.95, "mean_coordination": 5.4, "mean_bond_length_angstrom": 1.988, "formation_energy_ev_per_atom": -3.458, "static_dielectric_constant": 13.64, "refractive_index": 1.915, "tauc_gap_ev": 5.761, "bulk_modulus_gpa": 99.07, "shear_modulus_gpa": 49.796, "electronic_dielectric_constant": 3.58, "hse06_gap_between_levels_at_gamma_ev": 5.313, "failures": [], "structure_from_the_learned_potential": {"cubic_cell_side_angstrom": 10.734, "positions_angstrom": {"Al": [[5.354, 1.16, 1.115], [6.288, 3.75, 10.124], [10.146, 7.399, 2.681], [3.418, 4.973, 2.707], [4.256, 5.094, 8.312], [8.525, 5.192, 4.437]], "Hf": [[1.903, 1.448, 2.479], [1.289, 1.211, 8.215], [4.34, 8.519, 8.135], [2.656, 3.281, 5.691], [6.896, 9.624, 9.934], [2.91, 10.002, 0.364], [2.852, 3.388, 0.239], [4.422, 1.188, 8.57], [3.202, 0.058, 5.538], [8.759, 1.759, 8.78], [6.912, 6.833, 7.074], [8.435, 6.609, 10.326], [8.943, 1.551, 4.774], [6.962, 3.491, 6.851], [1.301, 6.971, 0.296], [6.029, 9.45, 5.221], [9.311, 9.171, 5.022], [2.731, 7.861, 3.596], [0.95, 4.327, 8.185], [4.732, 6.468, 0.334], [10.321, 3.569, 0.382]], "O": [[10.203, 0.159, 5.333], [0.986, 2.816, 6.848], [6.417, 8.909, 3.361], [6.299, 8.119, 0.735], [8.684, 6.834, 8.249], [2.68, 2.51, 9.146], [3.51, 1.37, 0.936], [1.525, 10.361, 6.788], [2.911, 5.648, 1.056], [10.508, 8.253, 6.937], [4.662, 10.282, 7.021], [4.808, 10.159, 1.569], [9.34, 4.933, 10.079], [2.505, 8.075, 7.395], [8.408, 1.417, 2.823], [9.557, 6.503, 4.043], [0.452, 6.864, 9.145], [4.51, 4.394, 9.977], [10.639, 2.729, 9.031], [6.615, 5.728, 10.409], [9.563, 8.961, 3.166], [1.126, 2.253, 0.726], [9.884, 6.934, 0.984], [9.488, 3.689, 4.558], [3.957, 9.177, 4.572], [1.35, 8.545, 4.971], [6.96, 2.522, 5.0], [2.847, 4.637, 7.357], [7.272, 4.737, 3.319], [7.659, 8.166, 5.789], [8.669, 2.228, 6.842], [1.388, 4.145, 4.443], [8.947, 2.062, 0.203], [8.86, 8.816, 10.068], [6.442, 8.117, 8.691], [2.534, 1.536, 4.421], [4.871, 10.019, 9.635], [1.296, 4.642, 10.256], [2.866, 3.363, 2.323], [5.78, 5.127, 7.497], [3.1, 1.568, 6.929], [7.486, 3.352, 8.86], [9.687, 10.577, 0.996], [10.573, 4.373, 2.199], [3.113, 8.025, 0.019], [5.08, 4.96, 1.983], [4.199, 6.677, 9.055], [5.241, 7.807, 6.453], [10.345, 0.152, 9.124], [7.746, 5.264, 6.01], [7.74, 10.573, 5.102], [5.673, 2.415, 2.678], [5.438, 2.027, 10.232], [5.428, 2.432, 7.466], [2.557, 0.024, 9.253], [3.192, 6.053, 4.029], [2.08, 10.231, 2.194], [7.05, 0.336, 0.86], [4.355, 7.668, 2.207], [10.632, 5.529, 7.038], [5.099, 0.682, 4.672], [7.057, 3.542, 0.94], [1.199, 7.408, 2.322], [7.462, 0.288, 8.726], [0.161, 2.031, 3.37], [0.839, 9.074, 10.697], [4.513, 3.374, 4.844]], "Si": [[1.326, 8.755, 6.57], [0.094, 3.647, 3.626], [10.259, 6.871, 7.83], [10.161, 9.806, 10.384], [6.369, 3.99, 2.28], [8.523, 0.922, 1.331], [5.539, 8.779, 2.055], [5.516, 2.201, 4.353]]}}, "structure_relaxed_by_dft": {"cubic_cell_side_angstrom": 10.702, "positions_angstrom": {"Al": [[5.343, 1.144, 1.123], [6.286, 3.739, 10.102], [10.127, 7.391, 2.66], [3.425, 4.945, 2.721], [4.235, 5.059, 8.287], [8.514, 5.204, 4.448]], "Hf": [[1.896, 1.427, 2.476], [1.286, 1.219, 8.189], [4.291, 8.497, 8.143], [2.644, 3.282, 5.684], [6.87, 9.589, 9.91], [2.917, 9.963, 0.355], [2.846, 3.381, 0.248], [4.41, 1.193, 8.553], [3.181, 0.057, 5.526], [8.737, 1.741, 8.741], [6.861, 6.817, 7.061], [8.416, 6.585, 10.28], [8.928, 1.539, 4.769], [6.948, 3.489, 6.831], [1.303, 6.919, 0.287], [6.0, 9.427, 5.233], [9.264, 9.122, 4.977], [2.728, 7.848, 3.578], [0.914, 4.339, 8.167], [4.729, 6.445, 0.33], [10.273, 3.555, 0.38]], "O": [[10.179, 0.132, 5.306], [0.97, 2.821, 6.826], [6.412, 8.857, 3.377], [6.288, 8.079, 0.738], [8.639, 6.833, 8.216], [2.684, 2.504, 9.124], [3.496, 1.343, 0.932], [1.503, 10.343, 6.774], [2.909, 5.614, 1.061], [10.449, 8.24, 6.902], [4.641, 10.256, 7.017], [4.81, 10.126, 1.588], [9.33, 4.914, 9.99], [2.464, 8.055, 7.385], [8.385, 1.429, 2.81], [9.523, 6.542, 4.055], [0.446, 6.817, 9.09], [4.506, 4.371, 9.948], [10.612, 2.718, 9.01], [6.6, 5.702, 10.348], [9.543, 8.96, 3.111], [1.116, 2.251, 0.728], [9.861, 6.894, 0.973], [9.456, 3.693, 4.551], [3.953, 9.148, 4.567], [1.344, 8.538, 4.948], [6.945, 2.523, 4.983], [2.816, 4.627, 7.346], [7.261, 4.756, 3.324], [7.618, 8.147, 5.788], [8.657, 2.214, 6.813], [1.387, 4.149, 4.424], [8.915, 2.039, 0.185], [8.836, 8.786, 10.039], [6.396, 8.085, 8.685], [2.512, 1.539, 4.415], [4.847, 10.001, 9.639], [1.286, 4.638, 10.237], [2.876, 3.333, 2.323], [5.751, 5.104, 7.468], [3.09, 1.57, 6.907], [7.469, 3.333, 8.83], [9.689, 10.55, 0.992], [10.522, 4.371, 2.189], [3.125, 7.986, 0.005], [5.076, 4.936, 1.966], [4.169, 6.639, 9.022], [5.19, 7.788, 6.458], [10.312, 0.143, 9.084], [7.731, 5.259, 6.011], [7.712, 10.546, 5.081], [5.68, 2.407, 2.657], [5.44, 2.028, 10.227], [5.4, 2.444, 7.443], [2.557, 0.015, 9.21], [3.195, 6.043, 4.029], [2.102, 10.166, 2.209], [7.038, 0.311, 0.859], [4.336, 7.643, 2.199], [10.575, 5.516, 6.971], [5.073, 0.689, 4.67], [7.098, 3.568, 0.939], [1.202, 7.368, 2.302], [7.425, 0.279, 8.685], [0.159, 2.029, 3.364], [0.852, 9.03, 10.647], [4.495, 3.381, 4.802]], "Si": [[1.297, 8.742, 6.549], [0.088, 3.645, 3.618], [10.207, 6.85, 7.781], [10.142, 9.77, 10.347], [6.383, 3.988, 2.275], [8.506, 0.909, 1.329], [5.537, 8.74, 2.066], [5.502, 2.201, 4.334]]}}, "run_times": ["melt and quench on the learned potential PET-MAD-S 1.6 (with VASP's single points, to correct its pressure), 6 runs (97 to 102 atoms): 4,662 to 8,701 s each on 4 vCPUs (AMD EPYC).", "r²SCAN+rVV10 relaxation in VASP, 6 runs (97 to 102 atoms): 308 to 399 s each on 16 vCPUs (AMD EPYC, Intel Xeon).", "r²SCAN response to a field in VASP, 4 runs (97 to 102 atoms): 867 to 1,455 s each on 16 vCPUs (AMD EPYC, Intel Xeon).", "r²SCAN+rVV10 force constants in VASP, 4 runs (97 to 102 atoms): 561 to 931 s each on 16 vCPUs (AMD EPYC, Intel Xeon).", "r²SCAN+rVV10 elastic constants in VASP, 6 runs (97 to 102 atoms): 855 to 1,695 s each on 16 vCPUs (AMD EPYC, Intel Xeon).", "HSE06 levels in VASP, 4 runs (97 to 102 atoms): 185 to 230 s each on 16 vCPUs (AMD EPYC, Intel Xeon).", "r²SCAN optical spectrum in VASP, 4 runs (97 to 102 atoms): 622 to 1,035 s each on 16 vCPUs (AMD EPYC, Intel Xeon)."]}